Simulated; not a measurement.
{"formula": "C14H16N6O2", "space_group": "Cc", "property": "Bader charges", "method": {"name": "r²SCAN+rVV10, with Bader's analysis of the density", "program": "our DFT code", "known_error": "In our tests on over 100 crystals, our DFT code's and VASP's mean charges of an element differed by 0.01 e in the median, and by about 0.3 e at most, in perchlorates, where our DFT code's match a calculation with all the electrons."}, "notes": ["Sites are numbered by element in the order of the structure's list, and are given only where an element's atoms differ by 0.05 e or more.", "A Bader charge is not an oxidation state: in a salt it's usually smaller, and in an alloy it also counts how the atoms share the space.", "Our own script averages the atoms' charges, and gives any maximum of the density on a bond between two like atoms of a non-metal or metalloid to those atoms.", "The remaining notes are on the crystal's structure and ground state.", "In a crystal of molecules, the gap in r²SCAN+rVV10 was typically 35 to 45% narrower than by G₀W₀ in our tests."], "structure": {"cell": {"a": 24.484, "b": 7.435, "c": 8.117, "beta": 106.93}, "sites": [["C", "4a", 0, 0.0245, 0], ["C", "4a", 0.0283, 0.3751, 0.4935], ["C", "4a", 0.0513, 0.0508, 0.4638], ["C", "4a", 0.0963, 0.0315, 0.9232], ["C", "4a", 0.1321, 0.1082, 0.3994], ["C", "4a", 0.1868, 0.0997, 0.3554], ["C", "4a", 0.223, 0.3546, 0.9754], ["C", "4a", 0.2291, 0.3369, 0.8114], ["C", "4a", 0.2808, 0.2728, 0.7967], ["C", "4a", 0.3131, 0.247, 0.1043], ["C", "4a", 0.3234, 0.2271, 0.9443], ["C", "4a", 0.3513, 0.2652, 0.4339], ["C", "4a", 0.3565, 0.1961, 0.2666], ["C", "4a", 0.4724, 0.0978, 0.862], ["H", "4a", 0.0097, 0.1546, 0.0633], ["H", "4a", 0.1064, 0.4363, 0.3058], ["H", "4a", 0.1022, 0.1742, 0.9117], ["H", "4a", 0.1824, 0.0179, 0.2408], ["H", "4a", 0.1835, 0.4051, 0.9932], ["H", "4a", 0.201, 0.2336, 0.3314], ["H", "4a", 0.1941, 0.3715, 0.6996], ["H", "4a", 0.2202, 0.038, 0.46], ["H", "4a", 0.2879, 0.26, 0.6716], ["H", "4a", 0.3092, 0.3239, 0.4136], ["H", "4a", 0.3591, 0.1581, 0.5301], ["H", "4a", 0.3645, 0.1784, 0.9385], ["H", "4a", 0.3833, 0.3692, 0.486], ["H", "4a", 0.4461, 0.1002, 0.5058], ["H", "4a", 0.4654, 0.459, 0.3802], ["H", "4a", 0.4845, 0.4364, 0.0843], ["O", "4a", 0.099, 0.4575, 0.7208], ["O", "4a", 0.459, 0.1951, 0.7344], ["N", "4a", 0.0469, 0.4923, 0.6132], ["N", "4a", 0.0616, 0.2303, 0.4651], ["N", "4a", 0.1109, 0.2673, 0.4253], ["N", "4a", 0.2637, 0.3121, 0.1191], ["N", "4a", 0.3958, 0.0897, 0.2469], ["N", "4a", 0.4392, 0.0408, 0.387]], "relaxed_in": "r²SCAN+rVV10", "starting_structure": "a measured one from the Crystallography Open Database"}, "values": {"mean_charges_e": {"C": 0.37, "H": 0.13, "O": -0.98, "N": -0.87}, "charges_of_unlike_sites_e": {"C1": 0.0, "C2": 1.09, "C3": 0.42, "C4": -0.02, "C5": 0.52, "C6": -0.01, "C7": 0.55, "C8": -0.03, "C9": -0.03, "C10": 0.56, "C11": -0.03, "C12": -0.06, "C13": 0.67, "C14": 1.53, "H1": 0.09, "H2": 0.63, "H3": 0.09, "H4": 0.05, "H5": 0.05, "H6": 0.05, "H7": 0.1, "H8": 0.04, "H9": 0.07, "H10": 0.07, "H11": 0.08, "H12": 0.08, "H13": 0.05, "H14": 0.51, "H15": 0.04, "H16": 0.03, "O1": -0.74, "O2": -1.22, "N1": -0.55, "N2": -0.92, "N3": -0.8, "N4": -1.29, "N5": -0.79, "N6": -0.88}, "mean_basin_volumes_Å3": {"C": 9.7, "H": 6.0, "O": 15.7, "N": 13.3}}, "ground_state": {"method": "r²SCAN+rVV10", "program": "our DFT code", "energy_above_hull_meV_per_atom": 278, "magnetic_order": "none"}, "notes_on_the_results": {"notes": ["The basins leave out 3% of the cell, where the density is under 0.001 electrons per bohr³."]}, "run_times": {"this_property": ["Our DFT code, r²SCAN+rVV10 single point with Bader charges (76 atoms, 60 k-points): 60 s on 16 vCPUs (Intel Xeon)."]}}